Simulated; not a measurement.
{"formula": "Mg2ZrTa3N6", "space_group": "C2/m", "property": "Bader charges", "method": {"name": "r²SCAN, with Bader's analysis of the density", "program": "our DFT code", "known_error": "In our tests on over 100 crystals, our DFT code's and VASP's mean charges of an element differed by 0.01 e in the median, and by about 0.3 e at most, in perchlorates, where our DFT code's match a calculation with all the electrons."}, "notes": ["A Bader charge is not an oxidation state: in a salt it's usually smaller, and in an alloy it also counts how the atoms share the space.", "Our own script averages the atoms' charges, and gives any maximum of the density on a bond between two like atoms of a non-metal or metalloid to those atoms.", "Electrons between the atoms, as in an electride, count as an atom's unless the density has a maximum there.", "The values leave out spin–orbit coupling."], "structure": {"cell": {"a": 5.336, "b": 9.266, "c": 5.466, "beta": 108.91}, "sites": [["Mg", "4g", 0, 0.3346, 0], ["Zr", "2a", 0, 0, 0], ["Ta", "2d", 0, 0.5, 0.5], ["Ta", "4h", 0, 0.1792, 0.5], ["N", "4i", 0.2519, 0, 0.7354], ["N", "8j", 0.2474, 0.3295, 0.753]], "relaxed_in": "r²SCAN", "starting_structure": "a calculated one from the Alexandria database"}, "values": {"mean_charges_e": {"Mg": 1.73, "Zr": 2.12, "Ta": 2.08, "N": -1.97}, "mean_basin_volumes_Å3": {"Mg": 4.5, "Zr": 10.8, "Ta": 10.9, "N": 12.5}}, "ground_state": {"method": "r²SCAN", "program": "our DFT code", "energy_above_hull_meV_per_atom": 107, "magnetic_order": "none"}, "run_times": {"this_property": ["Our DFT code, r²SCAN single point with Bader charges (12 atoms, 9×9×9 k-mesh): 10 s on 16 vCPUs (AMD EPYC)."]}}